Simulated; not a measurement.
{"film": "amorphous In–Ga–Zn oxide (In:Ga:Zn = 2:1:2)", "defect": "one H in an oxygen vacancy", "method": "Plane-wave PAW DFT in VASP 6.6.1, with the potentials In_d, Ga_d_GW, Zn, O and H, at 450 eV, in a periodic amorphous cell of about 72 metal atoms, made self-consistent at the one k-point (¼, ¼, ¼). Each run begins with a rough one in PBEsol, which in a charged cell gives a BRMIX warning, as it starts from neutral atoms. Every run is a single point at a structure that r²SCAN relaxed in our DFT code, in a cell that a learned potential had quenched. A defect's structure is a minimum from a search about one site. It needn't be the lowest there, nor its charge the stable one. The cell has one defect for about 100 O, and a uniform background cancels any charge. Its O are matched to the perfect film's by the least movement, which also names any vacant site, and a distance from the defect is from the nearest of that site and its H. r²SCAN and LAK are meta-GGAs, and HSE06 is a screened hybrid. A shift is a core electron's binding energy, as XPS sees it, less its element's mean in the perfect cell. An initial-state shift has no hole, and is that of the depth of r²SCAN's 1s level, for the metals too. A shift with the hole comes from the cost in total energy of taking an electron from one atom's O 1s, In 3d, Ga 2p or Zn 2p shell and out of the cell, while the valence electrons relax, without spin, and the atoms and the other core electrons are held. That cost less the 1s level's depth is set against its mean over eight O, or two atoms of that metal, drawn at random from the perfect cell, and the difference is added to the initial-state shift. A defect's cell is aligned with the perfect one on the levels of the half of the atoms that lie furthest from the defect. The atoms described are any hydroxyl's O, the nearest metal to any H on metal and, where electrons are trapped, the nearby metal or pair of metals whose spheres gain most s electrons in r²SCAN. Beside an H, those must also match the metals that hold the electrons in our DFT code. If that leaves no O or no metal, the most changed one is added, which is that within 4 Å whose 1s level the defect moves most, up or down. In, Ga and Zn count as bonded to O within 2.65, 2.35 and 2.5 Å, and to H within 2.45, 2.2 and 2.25, and H to O within 1.3.", "film's_making": "The film is modelled by 7 cubic, periodic and stoichiometric cells of 161 atoms, with no surface and no hydrogen of their own. A learned potential cooled each from a melt, at 10 K/ps from 1,900 to 700 K, at no pressure. 1 more of this film's cells was dropped for beginning to crystallise. r²SCAN relaxed the cells to zero pressure, though a cube keeps a shear stress of about 1 GPa, and aged them: it put a vacancy (neutral, and +2) or a proton at each O, or a hydride beside each metal atom, relaxed, undid that and relaxed again, and kept any form that was over 0.04 eV lower with no O–O or metal–metal bond. A wider search can still find lower ones. A sputtered or ALD film isn't made so, and its structure may differ.", "known_errors": "An initial-state shift can have the wrong sign beside a defect: in our first 450 or so defects, r²SCAN's hole added 0.4 to 1.0 eV at a hydroxyl, and took 0.3 to 1.0 eV from a metal with trapped electrons, 0.2 ± 0.1 from a hydride's metal and 0.1 ± 0.2 from an O beside a vacancy. Beside a charged defect that was alone, with no free carriers, the shifts would be roughly 0.2 eV higher for each positive charge and lower for each negative one, which can be 100% of them, and that isn't added. The few drawn atoms leave the zero of the shifts with a hole unsure by about 0.04 eV, or 8% of a shift of 0.5 eV. In five defects' cells, a cutoff of 600 eV or four k-points moved r²SCAN's shifts by at most 0.01 eV, or 2% of their mean size. Between gases, such shifts were within about 5% of those of PySCF with all electrons, though each metal had only two or three gases. No larger cell was tried, and no second code has repeated a film.", "lab_check": "Against hydroxyls' measured O 1s shifts in eight crystalline hydroxides and oxyhydroxides, r²SCAN's were 14% (0.16 eV) off on average, mostly too small, which passes our bar of 25%. LAK's and HSE06's were 12% off. In amorphous InGaZnO₄, ZnGa₂O₄ and ZnAl₂O₄, seven separations of O 1s from a metal's line, less the same in that metal's own oxide, were 92% (0.23 eV) off in r²SCAN, which misses that bar, though the sources themselves scatter by 0.1 to 0.3 eV. The shifts of metal–metal bonds in GaSe and InSe had the right sign and were 33% too small, but are too few for a test. No shift at a vacancy or a hydride was checked.", "series": "XPS shifts: single H atoms in oxygen vacancies in amorphous In–Ga–Zn oxide (In:Ga:Zn = 2:1:2)", "cell": {"name": "cell 7, site 71", "atoms_with_no_defect": "In28 Ga14 Zn28 O91", "side_Å": 12.69, "film's_density_g/cm³": 6.03}, "charge": "−1", "hydrogen_is": "H on metal", "metals_about_the_vacant_site_in_the_perfect_film": "In2Ga", "atoms_within_4_Å_of_the_defect_or_described_below,_by_their_numbers_in_this_cell,_xyz_in_Å": "the vacant site: -0.03 1.23 1.20; H 160: 0.00 0.00 0.00; Ga 37: -1.33 0.38 1.26; In 26: -0.16 2.84 1.39; Ga 38: 1.11 -0.86 -0.97; Zn 50: -1.43 0.18 -1.80; O 96: -0.34 -0.71 2.53; O 134: -0.49 -1.59 -1.80; O 86: -2.39 1.14 -0.25; O 152: 2.08 -1.66 0.40; O 80: 2.45 0.64 -0.99; O 110: -2.44 -1.17 0.78; O 143: -0.27 1.63 -2.30; In 6: 1.46 0.13 3.35; O 87: -2.49 1.13 2.83; O 76: 2.86 0.96 2.18; O 132: 1.34 3.74 0.02; O 103: 0.87 4.07 2.78; In 4: -1.69 -2.90 -0.34; O 109: -2.13 4.02 1.44; In 17: 1.07 -2.79 1.93; Zn 49: 2.44 2.54 -1.06; O 127: 2.05 -1.46 -2.57; O 159: 0.24 -3.65 0.17; In 27: 3.61 -0.31 0.64; In 25: -1.61 -0.12 4.28; O 149: 0.35 0.88 4.93; Zn 67: -2.57 3.21 3.18; In 19: -3.04 3.23 -0.30", "about_this_form": ["In r²SCAN this form's highest filled level lies over the conduction edge or within 0.3 eV of it, so in a larger cell the band may take its electrons.", "Its H is bonded as at charge +1, and metals nearby trap the two further electrons. Except in Ga-rich films with no In, such forms nearly always lie over their site's form at +1 in HSE06, even with the Fermi level at the conduction edge."], "atoms": [{"line": "O 1s of atom 149", "is": "the most changed O within 4 Å", "neighbours_(and_how_many_O_each_metal_has)": "Zn at 2.01 Å (4 O), In at 2.07 Å (4 O), In at 2.23 Å (6 O), In at 2.30 Å (6 O)", "from_the_defect_Å": 3.77, "in_the_perfect_film": "Zn at 2.07 Å (5 O), In at 2.19 Å (6 O), In at 2.21 Å (6 O), In at 2.22 Å (6 O)", "moved_from_there_Å": 0.43, "initial-state_shift_in_r²SCAN_eV": 0.59, "of_which_the_change_from_the_perfect_film_eV": 0.46, "shift_with_the_hole_eV": {"r²SCAN": 0.32, "LAK": 0.33, "HSE06": 0.33}}, {"line": "Ga 2p of atom 38", "is": "the nearest metal to an H on metal", "neighbours": "O at 1.86, 1.94, 1.95 and 2.01 Å; H at 1.71 Å; nearest metal Zn at 2.87 Å", "from_the_defect_Å": 1.71, "in_the_perfect_film": "O at 1.79, 1.85, 1.90 and 1.94 Å; nearest metal Zn at 2.84 Å", "moved_from_there_Å": 0.1, "initial-state_shift_in_r²SCAN_eV": -0.03, "of_which_the_change_from_the_perfect_film_eV": -0.11, "shift_with_the_hole_eV": {"r²SCAN": -0.28, "LAK": -0.3, "HSE06": -0.29}}, {"line": "In 3d of atom 26", "is": "a metal with a share of the trapped electrons", "neighbours": "O at 2.12, 2.22 and 2.29 Å; nearest metal Ga at 2.73 Å", "from_the_defect_Å": 1.62, "in_the_perfect_film": "O at 2.04, 2.05, 2.10 and 2.15 Å; nearest metal Ga at 2.92 Å", "moved_from_there_Å": 0.6, "s_electrons_gained_in_r²SCAN": 0.24, "initial-state_shift_in_r²SCAN_eV": 0.26, "of_which_the_change_from_the_perfect_film_eV": -0.05, "shift_with_the_hole_eV": {"r²SCAN": -0.28, "LAK": -0.28, "HSE06": -0.32}}], "other_atoms_within_4_Å": {"columns": "the atom (and its neighbours), its distance from the defect in Å, its initial-state shift in r²SCAN, and the change in that from the perfect film, in eV", "rows": ["Ga 37 (4 O and 1 H, was 5 O) 1.56 0.15 0.50", "Zn 50 (4 O) 2.31 0.03 0.36", "O 96 (In3Ga) 2.37 0.01 0.33", "O 134 (In2GaZn, was InGaZn) 2.45 0.10 0.29", "O 86 (In2GaZn, was InGaZn) 2.66 0.07 0.44", "O 152 (In2Ga, was In3Ga) 2.69 -0.18 -0.24", "O 80 (InGaZn2) 2.72 0.19 -0.30", "O 110 (In3Ga) 2.81 -0.02 0.19", "O 143 (InZn2) 2.83 -0.81 -0.04", "In 6 (4 O, was 6 O) 2.84 0.07 0.43", "O 87 (InGaZn2) 2.95 -0.02 0.01", "O 76 (In3) 3.06 0.04 0.37", "O 132 (InGaZn2) 3.09 0.36 -0.12", "O 103 (In3Ga) 3.36 -0.30 -0.17", "In 4 (5 O) 3.38 0.03 0.27", "O 109 (In2Zn) 3.49 0.07 -0.22", "In 17 (6 O) 3.56 -0.02 0.05", "Zn 49 (4 O) 3.60 0.24 -0.05", "O 127 (InGaZn2) 3.60 0.05 -0.34", "O 159 (In2Ga) 3.66 0.16 0.18", "In 27 (5 O) 3.68 0.03 -0.13", "In 25 (6 O) 3.72 0.04 0.20", "Zn 67 (4 O) 3.78 0.12 0.23", "In 19 (6 O, was 5 O) 3.91 0.08 0.23"]}, "initial-state_shifts_in_r²SCAN_of_the_cell's_90_O": {"mean_change_from_the_perfect_film_of_the_15_within_4_Å_eV": 0.06, "greatest_eV": {"here": 0.73, "at_the_same_sites_in_the_perfect_film": 0.9}, "number_over_+0.8_eV": {"here": 0, "at_the_same_sites_in_the_perfect_film": 1}}, "rough_addition_to_the_shifts_beside_the_defect_if_it_were_alone,_with_no_background_or_free_carriers,_as_a_point_charge_in_the_film's_calculated_static_permittivity_eV": -0.2, "mean_seconds_for_one_hole_on_16_vCPUs,_with_the_last_two_starting_from_r²SCAN's_orbitals": {"the start in PBEsol": 242, "r²SCAN": 428, "LAK": 588, "HSE06": 2551}, "run_times": ["r²SCAN ground state, with core levels and field gradients, in VASP, 2 runs (161 atoms): 615 to 686 s each on 16 vCPUs (AMD EPYC).", "single points with a core hole in r²SCAN, then LAK, then HSE06, in VASP, 3 runs (161 atoms): 3,011 to 5,194 s each on 16 vCPUs (AMD EPYC, Intel Xeon).", "LAK ground state, with core levels and field gradients, in VASP (161 atoms): 723 s on 16 vCPUs (Intel Xeon).", "HSE06 ground state, with core levels and field gradients, in VASP (161 atoms): 2,064 s on 16 vCPUs (AMD EPYC)."]}